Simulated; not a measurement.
{"formula": "AuGa2", "space_group": "Fm-3m", "property": "relaxed structure and ground state", "method": {"name": "B3LYP", "program": "dft", "in_general": "The crystal is relaxed with density functional theory in a plane-wave PAW code, using B3LYP, a hybrid functional that was fitted to molecules, with a fifth of exact exchange, with spin. DFT starts from a learned potential's guess (PET-MAD or PET-OMat) where that lies near the starting structure, and from the starting structure too where the guess goes far. A few collinear magnetic orders are tried wherever a moment survives, and the relaxation keeps the starting symmetry unless such an order lowers it. All this is at 0 K, for perfectly ordered crystals, without zero-point energy, spin–orbit coupling, a Hubbard U or long-range dispersion forces. Here r²SCAN relaxes each crystal first and searches its magnetic orders. B3LYP then relaxes it again on a coarser k-mesh, and its energy is corrected to the usual mesh by the change that r²SCAN shows between the two. In HSE06, where we tested it, that leaves an error of about 2 meV per atom in an insulator, and up to 20 in a metal. Where both functionals give a crystal no moments and a gap of over 0.15 eV, and r²SCAN shows that the coarser mesh displaces its structure, that is corrected in the same way."}, "notes": ["B3LYP began from r²SCAN's result, and ran on a coarser k-mesh. Its energy is corrected to the usual mesh by the change that r²SCAN shows between the two, which in a metal leaves it uncertain by 5 to 20 meV per atom."], "structure": {"cell": {"a": 6.319}, "sites": [["Au", "4a", 0, 0, 0], ["Ga", "8c", 0.25, 0.25, 0.25]], "relaxed_in": "B3LYP", "starting_structure": "a measured one from the Crystallography Open Database", "before_relaxation": {"space_group": "Fm-3m", "cell": {"a": 6.063}, "sites": [["Au", "4a", 0, 0, 0], ["Ga", "8c", 0.25, 0.25, 0.25]]}}, "values": {"volume_Å3_per_atom": 21.02, "density_g_per_cm3": 8.86, "formation_energy_eV_per_atom": -0.242, "band_gap_eV": 0.0, "magnetic_order": "none"}, "measured": ["Measured at an unlisted temperature: a = 6.063 Å (Wyckoff, Crystal Structures, volume 1, 1963; COD 9009000). The relaxed volume is 13.2% larger."], "notes_on_the_results": {"notes": ["Relaxed AuGa₂: space group Fm-3m, 3 atoms in the primitive cell, 21.02 Å³ per atom, 8.86 g/cm³", "Neighbours: Au has 8 Ga at 2.74 Å [cube]. Ga has 4 Au at 2.74 Å and 6 Ga at 3.16 Å.", "Formation energy: −0.242 eV per atom, from fcc Au (space group Fm-3m) and α-Ga (space group Cmce).", "Magnetism: no moments. No lower state with moments came from a search in r²SCAN.", "r²SCAN had relaxed the crystal to 18.91 Å³ per atom.", "Band gap (B3LYP): none, so it is a metal."]}, "run_times": {"this_calculation": ["r²SCAN single point, 6 runs (3 atoms): from 3 s (8×8×8 k-mesh, spin-polarised, light settings) to 6 s (15×15×15 k-mesh) on 4 vCPUs, summing to 27 s.", "r²SCAN relaxation, 2 runs (3 atoms, 5 steps): 3 s (9×9×9 k-mesh) and 14 s (16×16×16 k-mesh) on 4 vCPUs.", "B3LYP relaxation (3 atoms, 7×7×7 k-mesh, 5 steps): 1.8 min on 16 vCPUs (AMD EPYC).", "Together these used 32 vCPU-minutes."]}}